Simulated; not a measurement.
{"formula": "ZrAuIn", "space_group": "F-43m", "property": "surface energy and band edges", "of": {"face": "(3 1 1)", "terminations": ["half a plane of Au, with In at 0.49 Å beneath it as cut", "half a plane of Au, with Zr at 0.49 Å beneath it as cut"]}, "method": {"name": "r²SCAN on a slab, with HSE06 for the band edges that are marked so", "program": "dft", "known_error": "In our tests on ten faces, ionisation energies were on average 0.4 eV off in HSE06 and 0.8 in r²SCAN, and up to 1.1 and 1.7 too low (MgO), and seven faces' affinities 0.3 and 0.4 eV off on average, and up to 0.9 and 1.2; the surface energy is untested."}, "notes": ["The band edges given are the crystal's own.", "The surface stress is rough: in our test on one face of a metal, it went from 0.8 to 1.9 N/m with the mesh and the thickness.", "The cut leaves half of one plane on each side, and a face that ends in a whole plane can have very different values.", "The cut breaks 14.4 Zr–In (3.23 Å), 8.7 Au–In (2.80 Å) and 8.7 Zr–Au (2.80 Å) bonds per nm², for the two new faces together.", "The slab's two sides differ, so its energy and stress are their means, and any pair of numbers is in the order of the terminations.", "The slab is bare and stoichiometric. A learned potential (PET-OMat) chose its cut and starting positions, from which r²SCAN relaxed it, with its middle held. A reconstruction may have been missed.", "The remaining notes are on the crystal's structure and ground state.", "In an intermetallic compound, boride, carbide or silicide of a transition metal, the gap in r²SCAN can be too wide as well as too narrow.", "With spin–orbit coupling a gap in r²SCAN is usually too narrow, so it needn't be nearer the real one than the gap without."], "caution": "Some of these results are doubtful; see the notes after them.", "structure": {"cell": {"a": 6.467}, "sites": [["Zr", "4a", 0, 0, 0], ["Au", "4c", 0.25, 0.25, 0.25], ["In", "4b", 0.5, 0.5, 0.5]], "relaxed_in": "r²SCAN", "starting_structure": "a calculated one from the Materials Project", "slab": {"atoms": 66, "thickness_A": 21.4, "surface_cell": {"a": 7.92, "b": 9.15, "gamma": 73.2}}}, "values": {"mean_surface_energy_J_per_m2": 1.81, "ionisation_energy_eV": [4.55, 3.87], "electron_affinity_eV": [3.95, 3.28], "ionisation_energy_hse06_eV": [4.57, 3.88], "electron_affinity_hse06_eV": [3.89, 3.2], "work_function_eV": [4.07, 3.4], "mean_tensile_surface_stress_averaged_over_directions_N_per_m": 0.8, "outer_atoms_move_out_from_slab_middle_A": [{"Au": -0.08}, {"Au": -0.07}]}, "ground_state": {"method": "r²SCAN", "program": "dft", "energy_above_hull_meV_per_atom": 0, "magnetic_order": "none"}, "notes_on_the_results": {"notes": ["The slab has no gap, because its faces have states of their own or charge passes between them. Moments or a larger reconstruction could open a gap and lower the energy.", "HSE06 was run on a mesh that is coarse for a slab with no gap, so its band edges are less sure.", "The values leave out spin–orbit coupling, which takes the crystal's gap from 0.60 to 0.48 eV, and can move both band edges.", "Another cut of this face gives 1.83 J/m², as the mean of its two sides."]}, "run_times": {"this_property": ["The learned potential PET-OMat, first guess at the structure, which DFT may not use (3 atoms): 9 s on 4 vCPUs (Intel Xeon).", "The learned potential PET-OMat, screening and relaxations of candidate slabs, 4 runs (at most 128 atoms): from 26 s (1 face) to 2.4 min (8 faces) on 16 vCPUs, summing to 4.0 min.", "r²SCAN single point, 13 runs: from 9 s (3 atoms, 441 k-points) to 98 s (3 atoms, 2,856 k-points) on 4 vCPUs, summing to 12 min.", "r²SCAN single point, 17 runs: from 9 s (24 atoms, 15 k-points, cell with vacuum) to 5.8 min (48 atoms, 42 k-points, cell with vacuum) on 16 vCPUs, summing to 25 min.", "r²SCAN relaxation in a fixed cell, 12 runs (cell with vacuum): from 23 s (21 atoms, 20 k-points, 6 steps) to 4.0 min (66 atoms, 20 k-points, 5 steps) on 16 vCPUs, summing to 16 min.", "HSE06 single point with band energies (3 atoms, 6×6×6 k-mesh, bands at 1 k-point): 16 s on 16 vCPUs (AMD EPYC).", "r²SCAN single point with band energies, 2 runs (3 atoms, bands at 1 k-point): 4 s (6×6×6 k-mesh) and 5 s (7×7×7 k-mesh) on 4 vCPUs (Intel Xeon).", "HSE06 single point, 4 runs (cell with vacuum): from 72 s (24 atoms, 15 k-points) to 8.1 min (48 atoms, 9 k-points) on 16 vCPUs, summing to 13 min.", "Together these used 16 vCPU-hours.", "These runs were for 6 cuts of its faces together."]}}